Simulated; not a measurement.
{"formula": "C10H13NO3", "space_group": "P-1", "property": "effective masses", "method": {"name": "r²SCAN+rVV10 without spin–orbit coupling or phonons, as the bare bands' conductivity masses, averaged over each edge's carriers at 300 K", "program": "The DFT code and BoltzTraP2 26.3.1"}, "notes": ["A carrier's mass is the harmonic mean over directions.", "The distance to the next band is the least at one k-point, among the states within 0.1 eV of the edge.", "Coordinates of k are in the reciprocal axes of the conventional cell.", "The remaining notes are on the crystal's structure and ground state.", "In a crystal of molecules, the gap in r²SCAN+rVV10 was typically 35 to 45% narrower than by G₀W₀ in our tests."], "values": {"electron_mass_mₑ": 4.3, "electron_masses_by_direction_mₑ": {"at 24° from [110]": 2.0, "at 8° from [1−10]": 7.4, "at 4° from the normal to the ab plane": 15}, "electron_density_of_states_mass_mₑ": 6.7, "effective_density_of_conduction_states_at_300_K_per_cm3": 4.4e+20, "conduction_bottom_at": "zone-boundary point k = (0.5, 0.5, −0.5)", "distance_to_the_next_conduction_band_eV": 0.08, "hole_mass_mₑ": 4.0, "hole_masses_by_direction_mₑ": {"at 4° from a": 2.7, "at 16° from c": 2.8, "at 3° from the normal to the ac plane": 50}, "hole_density_of_states_mass_mₑ": 4.6, "effective_density_of_valence_states_at_300_K_per_cm3": 2.4e+20, "valence_top_at": "zone-boundary point k = (0, 0, 0.5)", "distance_to_the_next_valence_band_eV": 0.01}, "structure": {"cell": {"a": 6.517, "b": 8.689, "c": 8.918, "alpha": 107.02, "beta": 109.54, "gamma": 93.6}, "sites": [["C", "2i", 0.1199, 0.0282, 0.2033], ["C", "2i", 0.1549, 0.7634, 0.3552], ["C", "2i", 0.1708, 0.6417, 0.4263], ["C", "2i", 0.2092, 0.0599, 0.3889], ["C", "2i", 0.2215, 0.9299, 0.4569], ["C", "2i", 0.2551, 0.681, 0.6025], ["C", "2i", 0.2834, 0.2169, 0.5016], ["C", "2i", 0.305, 0.9655, 0.6347], ["C", "2i", 0.3222, 0.8415, 0.7068], ["C", "2i", 0.3639, 0.2487, 0.6753], ["H", "2i", 0.0491, 0.0413, 0.856], ["H", "2i", 0.0923, 0.7316, 0.219], ["H", "2i", 0.1177, 0.1433, 0.1776], ["H", "2i", 0.1153, 0.5154, 0.3441], ["H", "2i", 0.1213, 0.36, 0.0699], ["H", "2i", 0.2198, 0.9574, 0.1416], ["H", "2i", 0.2011, 0.543, 0.9813], ["H", "2i", 0.2914, 0.7151, 0.99], ["H", "2i", 0.2818, 0.32, 0.4567], ["H", "2i", 0.2666, 0.5856, 0.659], ["H", "2i", 0.319, 0.3036, 0.013], ["H", "2i", 0.3883, 0.8754, 0.8428], ["H", "2i", 0.4257, 0.3706, 0.7671], ["O", "2i", 0.1562, 0.6322, 0.9371], ["O", "2i", 0.2715, 0.3964, 0.0784], ["O", "2i", 0.4433, 0.1595, 0.9044], ["N", "2i", 0.3716, 0.1276, 0.7397]], "relaxed_in": "r²SCAN+rVV10", "starting_structure": "a measured one from the Crystallography Open Database"}, "ground_state": {"method": "r²SCAN+rVV10", "program": "dft", "energy_above_hull_meV_per_atom": 186, "magnetic_order": "none"}, "notes_on_the_results": {"notes": ["The remaining notes are on the crystal's structure and ground state.", "Its volume ends 6% smaller than in the measured structure from which it began. The calculation leaves out thermal and zero-point expansion."], "on_the_method": {"known_error": "We have no test on crystals of molecules or on bands as narrow as its electrons' and holes', whose masses depend strongly on the functional, and whose real carriers often hop as small polarons."}}, "run_times": {"this_property": ["r²SCAN+rVV10 single point with band energies, 6 runs (54 atoms, 36 k-points): from 5 s (bands at 27 k-points) to 85 s (bands at 320 k-points) on 16 vCPUs, summing to 2.6 min.", "BoltzTraP2, band interpolation and Boltzmann transport (54 atoms, 4 bands, 355 irreducible k-points): 5 s on 4 vCPUs (AMD EPYC).", "Together these used 42 vCPU-minutes."]}}